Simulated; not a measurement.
{"formula": "Fr2Na3H5", "space_group": "C2/m", "property": "electric field gradients and quadrupole couplings", "method": {"name": "r²SCAN", "program": "dft", "known_error": "In our tests on 74 crystals, 83 quadrupole couplings of various elements lay typically 10% from the measured ones, and within 25% four times in five, though small ones can be far off."}, "notes": ["The gradients are for atoms at rest. Vzz is the tensor's principal value of largest size. A coupling is the size of eQVzz/h, for the isotope's tabulated quadrupole moment Q (Stone, IAEA, INDC(NDS)-0833, 2021). A site's number counts its element's sites in the structure's order.", "We haven't compared a gradient at Fr with measurement, so the known error doesn't cover it.", "Our tests had no ²H.", "The values leave out spin–orbit coupling.", "The remaining notes are on the crystal's structure and ground state.", "Nearly all the compounds of Fr from which the hull is built are copies of like elements' compounds, so a missing competing phase is likelier than usual.", "The gap in r²SCAN is typically 20 to 30% too narrow, by our tests."], "caution": "Some of these results are doubtful; see the notes after them.", "values": {"sites": {"Fr": {"Vzz_1e21_V_per_m2": -13.5, "asymmetry": 0.85}, "Na1": {"Vzz_1e21_V_per_m2": 0.53, "asymmetry": 0.24, "Vzz_axis": "at 86° to the line to its nearest atom, an H", "isotope": "23Na", "quadrupole_coupling_size_MHz": 1.34, "highest_NQR_line_MHz": 0.675}, "Na2": {"Vzz_1e21_V_per_m2": 0.61, "asymmetry": 0.62, "Vzz_axis": "at 73° to the line to its nearest atom, an H", "isotope": "23Na", "quadrupole_coupling_size_MHz": 1.54, "highest_NQR_line_MHz": 0.817}, "H1": {"Vzz_1e21_V_per_m2": 0.22, "asymmetry": 0.2, "isotope": "2H", "quadrupole_coupling_size_MHz": 0.015, "highest_NQR_line_MHz": 0.012}, "H2": {"Vzz_1e21_V_per_m2": 0.133, "asymmetry": 0.12, "isotope": "2H", "quadrupole_coupling_size_MHz": 0.0092, "highest_NQR_line_MHz": 0.0072}, "H3": {"Vzz_1e21_V_per_m2": 0.089, "asymmetry": 0.16, "isotope": "2H", "quadrupole_coupling_size_MHz": 0.0062, "highest_NQR_line_MHz": 0.0049}}}, "structure": {"cell": {"a": 13.862, "b": 4.022, "c": 9.049, "beta": 116.57}, "sites": [["Fr", "4i", 0.1874, 0, 0.7411], ["Na", "2a", 0, 0, 0], ["Na", "4i", 0.4401, 0, 0.6885], ["H", "2d", 0, 0.5, 0.5], ["H", "4i", 0.1292, 0, 0.2949], ["H", "4i", 0.4097, 0, 0.0692]], "relaxed_in": "r²SCAN", "starting_structure": "a guess, made by putting other elements into another crystal's structure, with its cell estimated from like compounds, by learned potentials and a fit to DFT's volumes"}, "ground_state": {"method": "r²SCAN", "program": "dft", "energy_above_hull_meV_per_atom": 37, "magnetic_order": "none"}, "notes_on_the_results": {"notes": ["Where the asymmetry is near 1, Vzz's sign and axis say little."]}, "run_times": {"this_property": ["r²SCAN single point with electric field gradients (10 atoms, 189 k-points): 21 s on 4 vCPUs (Intel Xeon)."]}}